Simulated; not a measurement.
{"material": "Ba₀.₅Sr₀.₅Sn₀.₂₅Ti₀.₇₅O₃/PbTiO₃ on PbTiO₃(001)", "family": "junctions of perovskite oxides", "design": {"substrate": "PbTiO3", "face": "001", "first": "Ba0.5Sr0.5Sn0.25Ti0.75O3", "second": "PbTiO3"}, "junction": "Ba₀.₅Sr₀.₅Sn₀.₂₅Ti₀.₇₅O₃/PbTiO₃ on PbTiO₃(001)", "structure": "perovskite", "substrate": "PbTiO₃", "face": "(001)", "method": {"program": "dft", "version": "0.2.0 for most permittivities and relaxations of superlattices", "settings": "PAW at 520 eV. Each layer is relaxed in r²SCAN as a strained bulk crystal. Its band edges are those of a dielectric-dependent hybrid, which is PBE0 with its share of exact exchange set once to the inverse of the layer's electronic permittivity in r²SCAN. r²SCAN adds the shifts from a finer k-mesh and from spin–orbit coupling. The potentials at the atoms of an r²SCAN superlattice line up the two layers, whose middles are held while the interfaces relax, and the barriers are the mean of its two interfaces'."}, "check_against_measurements": {"summary": "The barrier for holes was compared with five measured junctions (Schafranek et al., 2011; Treske et al., 2015; Baniecki et al., 2017; Kim et al., 2019; Hoffmann et al., 2026), which are too few for a verdict. Two of the five are photoemission values that their authors think 0.3 and 0.4 eV too small, and two more junctions were left out since laboratories disagree. Its mean error was 0.58 eV in a value, more than the measured values' mean size of 0.34 eV, and 0.43 eV in a change between two junctions, which beats predicting no change (0.73 eV) only through one of the five. Two barriers calculated as 1.1 eV were measured as 0.16 and 0.30 eV, and one calculated as −0.54 eV as 0.15 eV. HSE06, which hadn't been chosen beforehand, did better on the same five, with 0.37 eV in a value and 0.16 eV in a change. The barrier for electrons did worse than predicting no change, with a mean error of 1.2 eV on six junctions, whose values were derived from valence offsets and gaps, or from tunnelling fits that their authors call underestimates (Kim et al., 2017 and 2019; Cho et al., 2021). Alloys and the gaps are unchecked.", "properties": {"barrier for holes": {"bar": "missed, with too few cases, an error in a change of 0.43 eV, against a bar of 0.35 and 0.73 for predicting no change, and an error in a value of 0.58 eV, against a bar of 0.17", "least_change_taken_as_resolved": "0.75 eV"}}, "failed": {"barrier for electrons": "an error in a change of 0.83 eV, against a bar of 0.13 and 0.27 for predicting no change"}}, "warnings": "An alloy is one small ordered cell, the interfaces are undoped, and the atoms don't vibrate. Whether a layer could be grown, or would relax its strain, separate or take another structure, is untested. Each bulk layer keeps a centre of inversion, so a ferroelectric is calculated unpolarised. The superlattice's free planes can polarise. In five junctions with a titanate, barring their moves in the plane changed the r²SCAN line-up by up to 0.05 eV. Relaxed in the DFT code's r²SCAN, eleven alloys' lattice constants lay from 0.1% below to 0.8% above the interpolated ones, so an alloy's strains can be out by that much. Two B cations in equal amounts are in rock-salt order, whose gap may be far from a random alloy's. The layers share an AO plane at one interface and a BO₂ plane at the other, and the barriers are the mean of the two. Those planes leave no charge even where the cations' valences differ, so any electron gas is left out.", "definitions": "The barrier for electrons is the second layer's conduction edge less the first's, and that for holes is the first's valence edge less the second's. Of the four methods, the last is the result, and the only one that the check against measurements speaks of. The substrate only sets the lattice in the plane. Strain is positive under tension, against a lattice that in an alloy is interpolated linearly between calculated ones.", "barriers_from_the_first_layer_into_the_second_eV": {"r²SCAN": {"electrons": 0.106, "holes": -0.564}, "HSE06": {"electrons": 0.162, "holes": -0.895}, "dielectric-dependent hybrid": {"electrons": -0.048, "holes": -1.085}, "that hybrid with spin–orbit coupling": {"electrons": -0.086, "holes": -1.078}}, "calculated_alignment": "between straddling and staggered, as one barrier is under 0.1 eV", "layers": [{"material": "Ba₀.₅Sr₀.₅Sn₀.₂₅Ti₀.₇₅O₃", "is_an_ordered_model_of_an_alloy": true, "strains_along_the_cell_vectors_in_the_plane_percent": [-1.26, -1.26], "principal_strains_in_the_plane_percent": [-1.26, -1.26], "strain_along_the_growth_percent": 0.97, "mean_bonds_A": {"Sn–O": 2.034, "Ti–O": 1.965}, "mean_B_O_B_angles_degrees": {"in the plane": 178.2, "across the plane": 180.0}, "electronic_permittivity_r2scan": 5.18, "share_of_exact_exchange": 0.193, "orbitals_of_the_edges_r2scan": {"valence": {"O 2p": 0.999}, "conduction": {"Ti 3d": 0.999}}, "gap_eV": {"r²SCAN": 2.328, "HSE06": 3.413, "dielectric-dependent hybrid": 3.633, "that hybrid with spin–orbit coupling": 3.632}, "structure_before_relaxing_A": {"symbols": ["O", "O", "O", "O", "O", "O", "O", "O", "O", "O", "O", "O", "Sn", "Ti", "Ti", "Ti", "Ba", "Sr", "Ba", "Sr"], "cell": [[5.564, 0.0, 0.0], [0.0, 5.564, 0.0], [0.0, 0.0, 8.029859]], "positions": [[1.2519, 1.5301, -0.200749], [4.0339, 1.2519, 0.200749], [1.5301, 4.3121, -0.200749], [4.3121, 4.0339, 0.200749], [0.278197, 0.0, 2.007465], [2.503803, 2.782, 2.007465], [1.2519, 1.5301, 4.215678], [4.0339, 1.2519, 3.814181], [1.5301, 4.3121, 4.215678], [4.3121, 4.0339, 3.814181], [-0.278197, 0.0, 6.022394], [3.060197, 2.782, 6.022394], [0.0, 0.0, 0.0], [2.782, 2.782, 0.0], [0.0, 0.0, 4.014929], [2.782, 2.782, 4.014929], [2.782, 0.0, 2.007465], [0.0, 2.782, 2.007465], [2.782, 0.0, 6.022394], [0.0, 2.782, 6.022394]]}, "structure_after_relaxing_A": {"symbols": ["O", "O", "O", "O", "O", "O", "O", "O", "O", "O", "O", "O", "Sn", "Ti", "Ti", "Ti", "Ba", "Sr", "Ba", "Sr"], "cell": [[5.564, 0.0, 0.0], [0.0, 5.564, 0.0], [1e-06, -5.3e-05, 8.046135]], "positions": [[1.402243, 1.448485, 8.046094], [4.158609, 1.445472, -0.000164], [1.405392, 4.118474, 8.046299], [4.161758, 4.115462, 4.1e-05], [-5.4e-05, 0.000104, 2.068411], [2.782037, 2.781857, 2.033506], [1.370672, 1.411829, 4.023111], [4.193927, 1.412428, 4.023195], [1.370074, 4.151519, 4.02294], [4.193329, 4.152118, 4.023023], [5.564055, -0.000157, 5.977723], [2.781964, 2.782089, 6.012628], [-0.0, -0.0, -0.0], [2.782, 2.782, -0.0], [0.0, -2.7e-05, 4.023067], [2.782, 2.781973, 4.023067], [2.782104, 6e-06, 2.040161], [-0.000193, 2.781829, 2.057349], [2.781897, -6e-05, 6.005973], [0.000194, 2.782118, 5.988786]]}}, {"material": "PbTiO₃", "is_an_ordered_model_of_an_alloy": false, "strains_along_the_cell_vectors_in_the_plane_percent": [0.0, 0.0], "principal_strains_in_the_plane_percent": [-0.0, -0.0], "strain_along_the_growth_percent": -0.04, "mean_bonds_A": {"Ti–O": 1.969}, "mean_B_O_B_angles_degrees": {"in the plane": 175.1, "across the plane": 173.2}, "electronic_permittivity_r2scan": 7.59, "share_of_exact_exchange": 0.132, "orbitals_of_the_edges_r2scan": {"valence": {"O 2p": 0.735, "Pb 6s": 0.264}, "conduction": {"Ti 3d": 0.999}}, "gap_eV": {"r²SCAN": 1.869, "HSE06": 2.681, "dielectric-dependent hybrid": 2.5, "that hybrid with spin–orbit coupling": 2.467}, "structure_before_relaxing_A": {"symbols": ["O", "O", "O", "O", "O", "O", "O", "O", "O", "O", "O", "O", "Ti", "Ti", "Ti", "Ti", "Pb", "Pb", "Pb", "Pb"], "cell": [[5.564, 0.0, 0.0], [0.0, 5.564, 0.0], [0.0, 0.0, 7.869]], "positions": [[1.2519, 1.5301, -0.196717], [4.0339, 1.2519, 0.196717], [1.5301, 4.3121, -0.196717], [4.3121, 4.0339, 0.196717], [0.278211, 0.0, 1.96725], [2.503789, 2.782, 1.96725], [1.2519, 1.5301, 4.131217], [4.0339, 1.2519, 3.737783], [1.5301, 4.3121, 4.131217], [4.3121, 4.0339, 3.737783], [-0.278211, 0.0, 5.90175], [3.060211, 2.782, 5.90175], [0.0, 0.0, 0.0], [2.782, 2.782, 0.0], [0.0, 0.0, 3.9345], [2.782, 2.782, 3.9345], [2.782, 0.0, 1.96725], [0.0, 2.782, 1.96725], [2.782, 0.0, 5.90175], [0.0, 2.782, 5.90175]]}, "structure_after_relaxing_A": {"symbols": ["O", "O", "O", "O", "O", "O", "O", "O", "O", "O", "O", "O", "Ti", "Ti", "Ti", "Ti", "Pb", "Pb", "Pb", "Pb"], "cell": [[5.564, 0.0, 0.0], [0.0, 5.564, 0.0], [0.0, 0.0, 7.865504]], "positions": [[1.386644, 1.395378, 7.780727], [4.168644, 1.386622, 0.084777], [1.395356, 4.177378, 7.780727], [4.177356, 4.168622, 0.084777], [0.11745, 0.000307, 1.966376], [2.66455, 2.782307, 1.966376], [1.386644, 1.395378, 4.017528], [4.168644, 1.386622, 3.847975], [1.395356, 4.177378, 4.017528], [4.177356, 4.168622, 3.847975], [5.44655, -0.000307, 5.899128], [2.89945, 2.781693, 5.899128], [-0.0, 0.0, 0.0], [2.782, 2.782, 0.0], [-0.0, 0.0, 3.932752], [2.782, 2.782, 3.932752], [2.786169, -0.000458, 1.966376], [-0.004169, 2.781542, 1.966376], [2.777831, 0.000458, 5.899128], [0.004169, 2.782458, 5.899128]]}}], "superlattice": {"thicknesses_A": {"Ba₀.₅Sr₀.₅Sn₀.₂₅Ti₀.₇₅O₃": 22.1, "PbTiO₃": 25.6}, "atoms_held": [1, 3, 6, 8, 11, 14, 17, 20, 23, 26, 29, 31, 34, 36, 39, 42, 45, 48, 51, 53, 56, 59, 63, 66, 70, 73, 76, 79, 82, 85, 89, 92, 95, 98, 102, 105, 108, 111, 115, 118], "structure_before_relaxing_A": {"symbols": ["O", "O", "O", "O", "O", "O", "O", "O", "O", "O", "O", "O", "O", "O", "O", "O", "O", "O", "O", "O", "O", "O", "O", "O", "O", "O", "O", "O", "O", "O", "O", "O", "O", "Sn", "Sn", "Sn", "Ti", "Ti", "Ti", "Ti", "Ti", "Ti", "Ti", "Ti", "Ba", "Ba", "Ba", "Sr", "Sr", "Sr", "Ba", "Ba", "Sr", "Sr", "Sr", "O", "O", "O", "O", "O", "O", "O", "O", "O", "O", "O", "O", "O", "O", "O", "O", "O", "O", "O", "O", "O", "O", "O", "O", "O", "O", "O", "O", "O", "O", "O", "O", "O", "O", "O", "O", "O", "O", "O", "Ti", "Ti", "Ti", "Ti", "Ti", "Ti", "Ti", "Ti", "Ti", "Ti", "Ti", "Ti", "Ti", "Pb", "Pb", "Pb", "Pb", "Pb", "Pb", "Pb", "Pb", "Pb", "Pb", "Pb", "Pb", "Pb"], "cell": [[5.564, 0.0, 0.0], [0.0, 5.564, 0.0], [3e-06, -0.000146, 47.689759]], "positions": [[1.402245, 1.448392, 47.689718], [1.402243, 1.448485, 8.046094], [1.402244, 1.448432, 16.092229], [4.15861, 1.445419, 8.045971], [4.158611, 1.445366, 16.092106], [1.405391, 4.118527, 0.000164], [1.405392, 4.118474, 8.046299], [1.405393, 4.118421, 16.092434], [4.161759, 4.115409, 8.046176], [4.16176, 4.115356, 16.092311], [5.563946, 0.000104, 2.068411], [5.563947, 5.1e-05, 10.114546], [5.563948, -2e-06, 18.160681], [2.782037, 2.781857, 2.033506], [2.782038, 2.781804, 10.079641], [2.782039, 2.781751, 18.125776], [1.370672, 1.411829, 4.023111], [1.370673, 1.411776, 12.069246], [1.370674, 1.411723, 20.115381], [4.193927, 1.412428, 4.023195], [4.193928, 1.412375, 12.06933], [4.193929, 1.412322, 20.115465], [1.370074, 4.151519, 4.02294], [1.370075, 4.151466, 12.069075], [1.370076, 4.151413, 20.11521], [4.193329, 4.152118, 4.023023], [4.19333, 4.152065, 12.069158], [4.193331, 4.152012, 20.115293], [5.5e-05, 5.563843, 5.977723], [5.6e-05, 5.56379, 14.023858], [2.781964, 2.782089, 6.012628], [2.781965, 2.782036, 14.058763], [2.781966, 2.781983, 22.104898], [0.0, 0.0, 0.0], [1e-06, 5.563947, 8.046135], [2e-06, 5.563894, 16.09227], [2.782001, 2.781947, 8.046135], [2.782002, 2.781894, 16.09227], [0.0, 5.563973, 4.023067], [1e-06, 5.56392, 12.069202], [2e-06, 5.563867, 20.115337], [2.782, 2.781973, 4.023067], [2.782001, 2.78192, 12.069202], [2.782002, 2.781867, 20.115337], [2.782104, 6e-06, 2.040161], [2.782105, 5.563953, 10.086296], [2.782106, 5.5639, 18.132431], [5.563807, 2.781829, 2.057349], [5.563808, 2.781776, 10.103484], [5.563809, 2.781723, 18.149619], [2.781897, 5.56394, 6.005973], [2.781898, 5.563887, 14.052108], [0.000194, 2.782118, 5.988786], [0.000195, 2.782065, 14.034921], [0.000196, 2.782012, 22.081056], [1.386647, 1.395232, 24.00847], [1.386647, 1.395232, 31.873974], [1.386647, 1.395232, 39.739478], [4.168647, 1.386476, 24.178024], [4.168647, 1.386476, 32.043528], [4.168647, 1.386476, 39.909032], [4.168644, 1.386622, 0.084777], [1.395359, 4.177232, 24.00847], [1.395359, 4.177232, 31.873974], [1.395359, 4.177232, 39.739478], [4.177359, 4.168476, 24.178024], [4.177359, 4.168476, 32.043528], [4.177359, 4.168476, 39.909032], [4.177356, 4.168622, 0.084777], [0.117453, 0.000161, 26.059623], [0.117453, 0.000161, 33.925127], [0.117453, 0.000161, 41.790631], [2.664553, 2.782161, 26.059623], [2.664553, 2.782161, 33.925127], [2.664553, 2.782161, 41.790631], [1.386647, 1.395232, 28.110775], [1.386647, 1.395232, 35.976279], [1.386647, 1.395232, 43.841783], [4.168647, 1.386476, 27.941222], [4.168647, 1.386476, 35.806726], [4.168647, 1.386476, 43.67223], [1.395359, 4.177232, 28.110775], [1.395359, 4.177232, 35.976279], [1.395359, 4.177232, 43.841783], [4.177359, 4.168476, 27.941222], [4.177359, 4.168476, 35.806726], [4.177359, 4.168476, 43.67223], [5.446553, 5.563547, 22.126871], [5.446553, 5.563547, 29.992375], [5.446553, 5.563547, 37.857879], [5.446553, 5.563547, 45.723383], [2.899453, 2.781547, 29.992375], [2.899453, 2.781547, 37.857879], [2.899453, 2.781547, 45.723383], [3e-06, 5.563854, 24.093247], [3e-06, 5.563854, 31.958751], [3e-06, 5.563854, 39.824255], [2.782003, 2.781854, 24.093247], [2.782003, 2.781854, 31.958751], [2.782003, 2.781854, 39.824255], [2.782, 2.782, 0.0], [3e-06, 5.563854, 28.025999], [3e-06, 5.563854, 35.891503], [3e-06, 5.563854, 43.757007], [2.782003, 2.781854, 28.025999], [2.782003, 2.781854, 35.891503], [2.782003, 2.781854, 43.757007], [2.786172, 5.563396, 26.059623], [2.786172, 5.563396, 33.925127], [2.786172, 5.563396, 41.790631], [5.559834, 2.781396, 26.059623], [5.559834, 2.781396, 33.925127], [5.559834, 2.781396, 41.790631], [2.777834, 0.000312, 22.126871], [2.777834, 0.000312, 29.992375], [2.777834, 0.000312, 37.857879], [2.777834, 0.000312, 45.723383], [0.004172, 2.782312, 29.992375], [0.004172, 2.782312, 37.857879], [0.004172, 2.782312, 45.723383]]}, "structure_after_relaxing_A": {"symbols": ["O", "O", "O", "O", "O", "O", "O", "O", "O", "O", "O", "O", "O", "O", "O", "O", "O", "O", "O", "O", "O", "O", "O", "O", "O", "O", "O", "O", "O", "O", "O", "O", "O", "Sn", "Sn", "Sn", "Ti", "Ti", "Ti", "Ti", "Ti", "Ti", "Ti", "Ti", "Ba", "Ba", "Ba", "Sr", "Sr", "Sr", "Ba", "Ba", "Sr", "Sr", "Sr", "O", "O", "O", "O", "O", "O", "O", "O", "O", "O", "O", "O", "O", "O", "O", "O", "O", "O", "O", "O", "O", "O", "O", "O", "O", "O", "O", "O", "O", "O", "O", "O", "O", "O", "O", "O", "O", "O", "O", "Ti", "Ti", "Ti", "Ti", "Ti", "Ti", "Ti", "Ti", "Ti", "Ti", "Ti", "Ti", "Ti", "Pb", "Pb", "Pb", "Pb", "Pb", "Pb", "Pb", "Pb", "Pb", "Pb", "Pb", "Pb", "Pb"], "cell": [[5.564, 0.0, 0.0], [0.0, 5.564, 0.0], [3e-06, -0.000146, 47.689759]], "positions": [[1.263467, 1.574817, 47.772292], [1.402243, 1.448485, 8.046094], [1.384946, 1.466478, 16.090719], [4.15861, 1.445419, 8.045971], [4.140503, 1.429783, 16.088834], [1.515985, 4.226288, 0.027142], [1.405392, 4.118474, 8.046299], [1.422077, 4.133964, 16.09236], [4.161759, 4.115409, 8.046176], [4.177606, 4.098499, 16.090379], [5.565716, 0.02785, 2.106626], [5.563947, 5.1e-05, 10.114546], [5.551146, 0.004466, 18.162664], [2.775269, 2.777138, 2.066299], [2.782038, 2.781804, 10.079641], [2.767242, 2.782059, 18.127127], [1.38589, 1.431418, 4.059913], [1.370673, 1.411776, 12.069246], [1.330564, 1.413049, 20.118375], [4.200283, 1.452606, 4.054489], [4.193928, 1.412375, 12.06933], [4.156488, 1.427534, 20.120834], [1.3559, 4.16432, 4.049995], [1.370075, 4.151466, 12.069075], [1.314473, 4.14737, 20.110472], [4.185474, 4.187027, 4.048578], [4.19333, 4.152065, 12.069158], [4.135589, 4.168686, 20.126411], [-0.001032, 5.579841, 5.991618], [5.6e-05, 5.56379, 14.023858], [2.78374, 2.789161, 6.032101], [2.781965, 2.782036, 14.058763], [2.752898, 2.811815, 22.086118], [0.010112, 0.003655, 0.033811], [1e-06, 5.563947, 8.046135], [0.001342, 5.564048, 16.098204], [2.782001, 2.781947, 8.046135], [2.785223, 2.781631, 16.082902], [5.56213, 5.505189, 4.043711], [1e-06, 5.56392, 12.069202], [0.096744, 5.555984, 20.134779], [2.783056, 2.727479, 4.061216], [2.782001, 2.78192, 12.069202], [2.860849, 2.769487, 20.096297], [2.778243, -0.010643, 2.075511], [2.782105, 5.563953, 10.086296], [2.798916, 5.561374, 18.142888], [5.57939, 2.763131, 2.110234], [5.563808, 2.781776, 10.103484], [5.596882, 2.779124, 18.1419], [2.780874, 5.553108, 6.023279], [2.781898, 5.563887, 14.052108], [-0.000323, 2.761715, 6.010553], [0.000195, 2.782065, 14.034921], [0.082283, 2.763764, 22.068666], [1.324002, 1.411333, 24.025688], [1.386647, 1.395232, 31.873974], [1.334613, 1.386324, 39.745196], [4.13453, 1.419667, 24.02287], [4.168647, 1.386476, 32.043528], [4.111991, 1.371484, 39.868556], [3.993532, 1.287263, 0.030137], [1.291308, 4.142052, 24.017861], [1.395359, 4.177232, 31.873974], [1.314328, 4.142354, 39.761003], [4.081513, 4.217822, 24.03938], [4.177359, 4.168476, 32.043528], [4.105679, 4.18569, 39.865222], [4.270803, 3.999632, 0.132063], [-0.078948, 0.0205, 26.025626], [0.117453, 0.000161, 33.925127], [-0.050812, -0.012787, 41.77919], [2.659399, 2.810444, 26.027296], [2.664553, 2.782161, 33.925127], [2.639389, 2.749788, 41.779806], [1.30573, 1.4238, 28.040081], [1.386647, 1.395232, 35.976279], [1.313328, 1.396291, 43.779243], [4.097619, 1.381442, 27.978025], [4.168647, 1.386476, 35.806726], [4.078777, 1.349461, 43.722482], [1.313903, 4.170106, 28.047038], [1.395359, 4.177232, 35.976279], [1.309181, 4.136428, 43.760234], [4.086376, 4.211036, 27.971077], [4.177359, 4.168476, 35.806726], [4.099957, 4.179288, 43.706274], [5.461793, 5.564141, 22.082814], [5.425645, 5.574865, 29.981468], [5.446553, 5.563547, 37.857879], [5.427479, 5.53084, 45.680596], [2.781621, 2.79738, 29.980034], [2.899453, 2.781547, 37.857879], [2.724538, 2.748707, 45.718791], [0.127204, 5.549716, 24.054702], [3e-06, 5.563854, 31.958751], [0.086833, 5.5781, 39.799593], [2.87842, 2.759143, 24.021381], [2.782003, 2.781854, 31.958751], [2.883999, 2.798647, 39.825445], [2.81486, 2.795786, 0.080436], [0.108404, 5.550023, 28.015104], [3e-06, 5.563854, 35.891503], [0.115481, 5.580781, 43.723228], [2.904391, 2.763366, 27.9998], [2.782003, 2.781854, 35.891503], [2.896497, 2.816645, 43.771581], [3.024909, 5.495178, 26.027695], [2.786172, 5.563396, 33.925127], [2.998961, 5.630209, 41.769793], [5.796195, 2.730043, 26.024321], [5.559834, 2.781396, 33.925127], [5.777671, 2.833134, 41.782716], [2.974309, -0.052596, 22.104288], [2.926889, -0.035558, 29.977213], [2.777834, 0.000312, 37.857879], [2.95162, 0.109244, 45.655502], [0.178712, 2.75389, 29.991356], [0.004172, 2.782312, 37.857879], [0.223555, 2.826622, 45.73442]]}}, "run_times": ["r²SCAN relaxation of a strained layer in the DFT code, 4 runs (20 atoms): 33 to 90 s each on 16 vCPUs (AMD EPYC, Intel Xeon).", "r²SCAN bands and permittivity of a strained layer in the DFT code, 2 runs (20 atoms): 102 to 220 s each on 16 vCPUs (Intel Xeon).", "r²SCAN, HSE06, dielectric-dependent hybrid and spin–orbit levels of a strained layer in the DFT code, 2 runs (20 atoms): 115 to 232 s each on 16 vCPUs (AMD EPYC, Intel Xeon).", "r²SCAN relaxation of the superlattice (120 atoms): 740 s on 16 vCPUs (Intel Xeon)."]}